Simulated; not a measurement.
{"formula": "V0.25Pd0.75F3", "space_group": "C2/c", "property": "random alloy", "of": {"alloy": "V1-xPdxF3", "x": 0.75}, "method": {"name": "r²SCAN+U (U = 1 eV on V) on a special quasirandom cell of 64 atoms, at 0 K and without the entropy of mixing; the gap is HSE06's without spin–orbit coupling, from that cell's highest filled level to its lowest empty one", "program": "The DFT code, and icet 4.0 for the arrangement", "known_error": "In our tests on 44 magnetic insulators of 3d metals, HSE06 missed the measured gap, mostly an edge of absorption, by 0.7 eV on average, and was usually too wide."}, "notes": ["The gap is that of one small arrangement, whose outermost levels may lie on a few atoms, so it can differ in a larger cell.", "HSE06 can hold up the moments of an open d shell, and open a false gap in a compound that is really a metal, or make a real gap far too wide.", "r²SCAN+U can choose the wrong magnetic order for an end member, or give one to a crystal that really has none.", "The cell holds only 4 V atoms, so it is a rough stand-in for a random alloy.", "The distances are means over each shared site's 6 nearest atoms.", "The formation energy is relative to fcc Pd (ferromagnetic in r²SCAN, unlike the real metal; the moments lower that metal by about 10 meV per Pd atom), V's fitted energy and F₂'s fitted energy."], "caution": "Some of these results are doubtful; see the notes after them.", "values": {"band_gap_eV": 1.17, "mixing_energy_meV_per_atom": -6.9, "interaction_parameter_eV_per_shared_site": -0.146, "formation_energy_eV_per_atom": -1.929, "net_spin_moment_μB_per_atom": null, "mean_sizes_of_spin_moments_in_atomic_spheres_μB": {"Pd": 0.81, "V": 0.95, "F": 0.06}, "density_g_per_cm3": 4.81, "volume_Å3_per_atom": 12.89, "volume_above_vegards_law_percent": 1.0, "mean_nearest_neighbour_distances_Å": {"V–F": 1.88, "Pd–F": 2.06}}, "structure": {"cell": {"a": 8.697, "b": 5.064, "c": 5.489, "beta": 121.42}, "sites": [[{"V": 0.25, "Pd": 0.75}, "4c", 0.25, 0.25, 0], ["F", "4e", 0, 0.6026, 0.25], ["F", "8f", 0.1758, 0.074, 0.2512]], "relaxed_in": "r²SCAN+U", "starting_structure": "one between the relaxed VF3 and PdF3, both begun in the structure of VF3, which is a measured one from the Crystallography Open Database"}, "ground_state": {"method": "r²SCAN+U", "program": "dft", "energy_above_hull_meV_per_atom": 32}, "notes_on_the_results": {"notes": ["Those differ slightly, which adds to the error of any difference between the runs, and can by itself fail a check.", "Among measured and predicted phases the hull is of PdF3 (R-3) and PdVF6 (P-1), and lies 39 meV per atom below the end members in this structure, from which the mixing energy is taken.", "The cell's spins were started in the antiferromagnetic order that was found for PdF3, with its ions' orbitals filled as in the end members. No other start was tried, so a lower state may exist, and a real alloy's spins may be disordered. The mixing energy is taken from each end member's own lowest state, which for VF3 is antiferromagnetic.", "PdF3 has no spin on some or all of the sites of V, whose spins were started in both directions, which needn't be their own order.", "The cell's net moment of 0.03 μB per atom doesn't count as a value, since it depends on how this one arrangement shares the atoms between the two directions of spin.", "The structure is the supercell's average, in VF3's symmetry, and the atoms lie up to 0.29 Å from its sites. A learned potential took the relaxation's first steps, and DFT finished it."]}, "run_times": {"this_property": ["r²SCAN+U single point, 23 runs: from 5 s (8 atoms, 6×6×6 k-mesh, light settings) to 19 s (16 atoms, 60 k-points, spin-polarised, light settings) on 4 vCPUs, summing to 3.7 min.", "r²SCAN+U single point, 11 runs (spin-polarised): from 7 s (16 atoms, 108 k-points, light settings) to 32 s (32 atoms, 96 k-points) on 16 vCPUs (AMD EPYC), summing to 2.3 min.", "r²SCAN+U single point (32 atoms, 128 k-points, spin-polarised): 5 s on one H100 GPU.", "r²SCAN+U search for the lowest filling of the orbitals, 3 runs (spin-polarised, light settings): from 25 s (8 atoms, 3×3×3 k-mesh) to 45 s (16 atoms, 18 k-points) on 4 vCPUs, summing to 1.7 min.", "r²SCAN+U relaxation (8 atoms, 196 k-points, spin-polarised, 8 steps): 57 s on 4 vCPUs (AMD EPYC 7R43).", "r²SCAN+U relaxation, 5 runs (spin-polarised): from 8 s (8 atoms, 384 k-points, 2 steps) to 89 s (32 atoms, 3×3×3 k-mesh, 19 steps) on 16 vCPUs (AMD EPYC), summing to 2.7 min.", "r²SCAN+U single point with band energies, 2 runs (16 atoms, 256 k-points, spin-polarised): 11 s (bands at 20 k-points) and 17 s (bands at 120 k-points) on 16 vCPUs (AMD EPYC).", "The learned potential PET-MAD, first guess at the structure, which DFT may not use (16 atoms): 14 s on 4 vCPUs (AMD EPYC).", "r²SCAN single point, 3 runs (16 atoms): from 14 s (140 k-points, light settings) to 19 s (60 k-points, spin-polarised) on 4 vCPUs (AMD EPYC), summing to 51 s.", "r²SCAN single point, 35 runs (spin-polarised): from 6 s (16 atoms, 140 k-points, light settings) to 51 s (32 atoms, 225 k-points) on 16 vCPUs (AMD EPYC), summing to 8.3 min.", "r²SCAN relaxation, 10 runs (spin-polarised): from 9 s (16 atoms, 90 k-points, 2 steps) to 1.7 min (32 atoms, 108 k-points, 13 steps) on 16 vCPUs (AMD EPYC), summing to 6.0 min.", "r²SCAN single point with band energies, 2 runs (16 atoms, 200 k-points, spin-polarised): 17 s (bands at 21 k-points) and 29 s (bands at 133 k-points) on 16 vCPUs (AMD EPYC).", "The learned potential PET-OMat, relaxations of the shaken end members, with the choice of their supercell (64 atoms): 46 s on 4 vCPUs (AMD EPYC).", "icet and the learned potential PET-OMat, search for a special quasirandom structure, and its relaxation to start DFT from (64 atoms): 68 s on 4 vCPUs (AMD EPYC).", "r²SCAN+U relaxation, unconverged, 2 runs (64 atoms, 12 k-points, spin-polarised, 6 steps): 3.5 to 3.6 min each on 16 vCPUs (AMD EPYC).", "r²SCAN+U relaxation (64 atoms, 12 k-points, spin-polarised, 6 steps): 2.1 min on 16 vCPUs (AMD EPYC).", "r²SCAN+U single point (64 atoms, 48 k-points, spin-polarised): 4.5 min on 16 vCPUs (AMD EPYC).", "r²SCAN+U single point with band energies, 3 runs (64 atoms, 48 k-points, spin-polarised): from 5.2 min (bands at 24 k-points) to 9.3 min (bands at 132 k-points) on 16 vCPUs (AMD EPYC), summing to 21 min.", "HSE06 single point with band energies (64 atoms, 8 k-points, bands at 1 k-point, spin-polarised): 2.6 h on 32 vCPUs (AMD EPYC).", "PBEsol+U single point, 2 runs (64 atoms, 4 k-points, spin-polarised): 40 to 60 s each on 4 vCPUs (AMD EPYC).", "PBEsol+U search for the lowest filling of the orbitals (64 atoms, 4 k-points, spin-polarised, light settings): 8.7 min on 16 vCPUs (AMD EPYC).", "HSE06 single point with band energies (64 atoms, 8 k-points, bands at 1 k-point, spin-polarised): 3.0 min on 32 vCPUs (AMD EPYC).", "Together these used 104 vCPU-hours and 5 s of an H100.", "Its runs, timed or not, include those on its pure end members."]}}